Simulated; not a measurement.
{"formula": "Mn2PtGa", "space_group": "P4/mmm", "property": "relaxed structure and formation energy", "method": {"name": "r²SCAN", "program": "dft", "known_error": "On magnetic metals in our tests, it missed measured formation enthalpies by 0.08 eV per atom and volumes by 2% on average. Its competing phases and elements may have used any of our builds. Put on one zero, their energies agreed within 0.13 meV per atom in nine of ten, but about one magnetic run in fifty ended in another state."}, "notes": ["A learned potential took the relaxation's first steps, and DFT finished it. No distortion of lower symmetry was looked for, except any that an order of spins or orbitals brings, so the crystal may be unstable against one.", "The values with spin–orbit coupling rest on a further run, with no atom moved and the spins started along c. All the others leave it out.", "The hull is built from a list of measured and predicted phases of these elements, in the same method. Most of those were relaxed by a learned potential and then loosely by DFT, which in a few left the potential's cell as it was.", "In our tests the cohesive energies of 22 transition metals missed by 0.4 eV per atom on average, and a compound carries its elements' errors in proportion.", "The states at the Fermi level are averaged over about 0.1 eV.", "The formation energy is relative to antiferromagnetic δ-Mn (lower in r²SCAN than its usual form), fcc Pt and α-Ga.", "Our list of phases has no other structure of this formula, so none was compared.", "r²SCAN can give a metal moments that are too large, or that the real one lacks, and can choose the wrong order.", "r²SCAN's large moments on Mn made several metals' volumes over 5% too large in our tests."], "caution": "Some of these results are doubtful; see the notes after them.", "values": {"formation_energy_eV_per_atom": -0.538, "energy_above_hull_meV_per_atom": 0, "cohesive_energy_eV_per_atom": 4.28, "band_gap_eV": 0.0, "states_at_fermi_level_per_eV_per_atom": 0.39, "unenhanced_sommerfeld_coefficient_mJ_per_K2_per_mol_of_atoms": 0.93, "density_g_per_cm3": 10.69, "volume_Å3_per_atom": 14.55, "magnetic_order": "antiferromagnetic", "kind_of_order_is_decided_in_this_method": true, "net_moment_μB_per_formula_unit": 0.0, "formation_energy_with_spin_orbit_eV_per_atom": -0.529, "band_gap_with_spin_orbit_eV": 0.0, "states_at_fermi_level_with_spin_orbit_per_eV_per_atom": 0.4, "dimensions_of_bonding": 3, "is_polar": false, "nearest_neighbours_Å": {"Mn–Ga": 2.74, "Mn–Pt": 2.74}, "neighbours": {"Mn": "4 Pt at 2.74 Å, 4 Ga at 2.74 Å and 4 Mn at 2.75 Å [cuboctahedron]", "Pt": "8 Mn at 2.74 Å and 4 Ga at 2.75 Å [cuboctahedron]", "Ga": "8 Mn at 2.74 Å and 4 Pt at 2.75 Å [cuboctahedron]"}, "shortest_distances_of_other_pairs_Å": {"Pt–Pt": 3.85, "Ga–Ga": 3.85}, "lowest_mixture_of_other_formulas": [{"formula": "MnPtGa", "space_group": "P6_3/mmc", "share_of_atoms": 0.429, "formation_energy_eV_per_atom": -0.656, "structure_is_from": "the Materials Project"}, {"formula": "Mn3Pt", "space_group": "I4/mmm", "share_of_atoms": 0.286, "formation_energy_eV_per_atom": -0.479, "structure_is_by_analogy": true}, {"formula": "Mn4PtGa3", "space_group": "P4/mmm", "share_of_atoms": 0.286, "formation_energy_eV_per_atom": -0.402, "structure_is_from": "our own calculations"}], "energy_above_that_mixture_meV_per_atom": -5}, "structure": {"cell": {"a": 3.886, "c": 3.854}, "sites": [["Mn", "2e", 0, 0.5, 0.5], ["Pt", "1a", 0, 0, 0], ["Ga", "1c", 0.5, 0.5, 0]], "relaxed_in": "r²SCAN", "before_relaxation": {"source": "a calculated one from the Alexandria database", "space_group": "P4/mmm", "cell": {"a": 3.865, "c": 3.862}, "sites": [["Mn", "2e", 0, 0.5, 0.5], ["Pt", "1a", 0, 0, 0], ["Ga", "1c", 0.5, 0.5, 0]]}}, "notes_on_the_results": {"notes": ["The relaxed crystal is itself among the listed phases, one built by analogy with a form of Ni₂PtGa.", "In its magnetic order, a distortion shifts atoms by up to 0.02 Å, which is averaged out in the structure that is given."]}, "run_times": {"relaxation_and_ground_state": ["The learned potential PET-OMat, first guess at the structure, which DFT may not use (4 atoms): 8 s on 4 vCPUs (Intel Xeon).", "r²SCAN single point, 14 runs (spin-polarised): from 6 s (4 atoms, 150 k-points) to 36 s (16 atoms, 180 k-points, light settings) on 4 vCPUs (AMD EPYC), summing to 4.0 min.", "r²SCAN single point, 3 runs (spin-polarised): from 14 s (8 atoms, 1,728 k-points) to 29 s (16 atoms, 864 k-points) on 16 vCPUs (AMD EPYC), summing to 58 s.", "r²SCAN relaxation (4 atoms, 640 k-points, spin-polarised, 5 steps): 20 s on 4 vCPUs (AMD EPYC).", "r²SCAN relaxation, 5 runs (spin-polarised): from 11 s (8 atoms, 384 k-points, 6 steps) to 67 s (16 atoms, 864 k-points, 5 steps) on 16 vCPUs (AMD EPYC), summing to 2.2 min.", "r²SCAN single point with band energies (16 atoms, 864 k-points, bands at 118 k-points, spin-polarised): 51 s on 16 vCPUs (AMD EPYC).", "r²SCAN single point with density of states (16 atoms, 108 k-points, 864-point k-mesh for the density of states, spin-polarised): 23 s on 16 vCPUs (AMD EPYC).", "r²SCAN+SOC single point with density of states (16 atoms, 108 k-points, 864-point k-mesh for the density of states): 73 s on 16 vCPUs (AMD EPYC).", "Together these used 1.8 vCPU-hours."]}}